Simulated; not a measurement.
{"molecule": "ZnH(SiH3)", "what": "The cross section and rate for the ionisation of hydrido(silyl)zinc by electrons, with its polarisability, in the gas", "formula": "H4SiZn", "ligands": {"SiH3": "silyl"}, "about": "Each species is calculated as one molecule in vacuum, in its lowest form found. Molecules are chosen to fill series, and some have never been made.", "series": ["The ions of MH(SiH3), in the gas", "The ions of Zn(SiH3)X, in the gas", "The ions of ZnHX, in the gas", "The ions of ZnH₂₋ₙ(SiH3)ₙ, in the gas"], "method": {"structure": "The lowest form found of the neutral, a singlet, from starts that the learned potential OrbMol-v2 proposed. It was relaxed in ωB97X-D3(BJ), in PySCF.", "cross_section": "The binary-encounter-Bethe (BEB) model of Kim and Rudd (Phys. Rev. A 50, 3954), a formula with no fitted constant, on the binding and kinetic energies of Hartree–Fock orbitals from PySCF 2.15.1. Those are in def2-TZVP. The level with the largest share (98%) of the orbital that ωB97X-D3(BJ)'s ion lacks is moved to ωB97M-V's vertical ionisation energy, as is any that lies above that, and the others keep Hartree–Fock's energies, which are often too deep. The rates depend strongly on those levels, so they're rougher than the peak. It's the total over all the ions that a collision gives, but leaves out excitation followed by autoionisation. Orbitals of like energies are listed together. Atoms beyond Ne have that basis uncontracted, and SBKJC core potentials, after Huo and Kim (Chem. Phys. Lett. 319, 576). Ionisation from those cores is left out.", "on_G₀W₀'s_levels": "The same sum, on ωB97X-D3(BJ)'s orbitals in that basis, with their binding energies from PySCF's G₀W₀ (density-fitted, by analytic continuation), and with no level moved. Each estimates a band of the photoelectron spectrum, without spin–orbit coupling, though beyond about 20 eV a real band often breaks up into satellites. Levels that DFT puts deeper than 40 eV only keep DFT's energies, and are marked so. A level's make-up is Löwdin's, in the free atoms' orbitals.", "dipole_and_polarisability": "ωB97M-V without its VV10 term, in PySCF, with all electrons in x2c-TZVPPall and diffuse functions. The polarisability is the electronic part alone, from the dipole in small static fields."}, "checks_against_measurements": ["On 13 measured peak cross sections of main-group molecules (etchants, CO2 and halides of Si, Ga, Ge and Sn), BEB on Hartree–Fock's levels is off by a mean of 1.54 Å² (20.6%), and it misses the limits that were set beforehand (20% in values, 50% in their differences, and 85% of those with the right sign). Its mean signed error is -9.8%, and its largest is 3.71 Å². Its differences between related molecules are 38% off, and 10 of the 11 that are clearly not zero have the right sign. On those 13, BEB on G₀W₀'s levels is off by 22.7%, and misses the limits too. On 7 more (alcohols, oxides of nitrogen and C2H2), which are too few to judge, the two are off by 12.5% and 20.6%, or 16.1% and 19.5% with a rough value for SiMe4.", "The rates, and the cross sections away from the peak, aren't checked.", "On 240 measured photoelectron bands up to 20 eV, of 50 small closed-shell molecules with no metal (matched in order), G₀W₀ is off by a mean of 0.24 eV (1.6%) and at most 1.0 eV, which passes the limit of 3% that was set beforehand. On 58 measured first bands of closed shells, many with heavy atoms, G₀W₀ is off by a mean of 0.15 eV (1.3%) and at most 0.5 eV, which passes the limit of 3% that was set beforehand. Radicals' aren't checked.", "On 16 measured polarisabilities (of hydrides, halides, three metallocenes and OsO4), ωB97M-V is off by a mean of 0.31 Å³ (3.6%), which passes the limit of 6% that was set beforehand, as do its trends. It had no case like this one, so this counts as unchecked."], "vertical_ionisation_energy_eV": {"ωB97M-V": 9.64, "PBE0-D3(BJ)": 9.45, "r²SCAN-D4": 9.44, "B2GP-PLYP-D3(BJ)": 9.52, "CCSD(T)": 9.61}, "Hartree–Fock_orbitals_[binding_eV,kinetic_eV,electrons]": [[9.7, 15.6, 2, "moved to the ionisation energy"], [12.4, 22.1, 2], [12.8, 14.7, 4], [19.1, 19.8, 2], [21.9, 297.0, 10], [106.5, 151.2, 6], [158.8, 79.2, 2]], "BEB_cross_section_Å²": {"10 eV": 0.075, "12 eV": 0.502, "15 eV": 1.75, "20 eV": 3.72, "30 eV": 6.21, "50 eV": 7.8, "70 eV": 7.91, "100 eV": 7.47, "200 eV": 5.86, "500 eV": 3.58, "1000 eV": 2.25}, "its_peak": {"eV": 63, "Å²": 7.94}, "BEB_rate_coefficient_for_Maxwellian_electrons_m³_per_s": {"kT = 2 eV": {"value": 2.9e-16, "with_the_methods'_highest_and_lowest_ionisation_energies": [2.9e-16, 3.2e-16]}, "kT = 3 eV": {"value": 2.2e-15, "with_the_methods'_highest_and_lowest_ionisation_energies": [2.2e-15, 2.4e-15]}, "kT = 5 eV": {"value": 1.3e-14, "with_the_methods'_highest_and_lowest_ionisation_energies": [1.3e-14, 1.4e-14]}, "kT = 10 eV": {"value": 6.4e-14, "with_the_methods'_highest_and_lowest_ionisation_energies": [6.4e-14, 6.5e-14]}}, "on_G₀W₀'s_levels": {"G₀W₀_levels_[binding_eV,kinetic_eV,electrons,make-up]": [[9.7, 16.3, 2, "48% Si 3p, 39% H 1s"], [12.2, 33.0, 2, "44% Zn 4s, 38% H 1s"], [12.4, 15.7, 4, "58% H 1s, 38% Si 3p"], [17.1, 217.5, 2, "71% Zn 3d"], [17.3, 303.5, 8, "100% Zn 3d"], [17.9, 68.6, 2, "42% Si 3s, 30% H 1s"], [90.8, 150.6, 6, "100% Zn 3p", "DFT's"], [138.1, 78.8, 2, "99% Zn 3s", "DFT's"]], "BEB_cross_section_Å²": {"10 eV": 0.0694, "12 eV": 0.486, "15 eV": 1.84, "20 eV": 3.9, "30 eV": 6.43, "50 eV": 8.06, "70 eV": 8.24, "100 eV": 7.87, "200 eV": 6.34, "500 eV": 3.96, "1000 eV": 2.52}, "its_peak": {"eV": 66, "Å²": 8.25}, "BEB_rate_coefficient_for_Maxwellian_electrons_m³_per_s": {"kT = 2 eV": 3e-16, "kT = 3 eV": 2.3e-15, "kT = 5 eV": 1.4e-14, "kT = 10 eV": 6.6e-14}, "agreement": "Its first level, at 9.65 eV, is within 1% of ωB97M-V's vertical ionisation energy. Its peak is 4% above that on Hartree–Fock's levels, and its rate at kT = 3 eV is 4% above theirs."}, "in_ωB97M-V": {"dipole_moment_D": 0.27, "mean_polarisability_Å³": 8.98}, "atoms_in_ωB97X-D3(BJ)_Å": "Zn 0.000 0.000 0.000; H 0.726 -0.860 -1.071; Si -1.105 1.304 1.636; H -2.581 1.109 1.599; H -0.658 0.963 3.015; H -0.856 2.760 1.447", "run_times": ["ωB97X-D3(BJ) relaxations of a neutral species, with its vibrations, and its single points in four functionals and with spin–orbit coupling, and its ions at that structure, its Hartree–Fock orbitals and its dipole in small fields, in PySCF (6 atoms): 135 s on 4 vCPUs (AMD EPYC).", "ωB97X-D3(BJ) single points of a neutral and its cation, with the neutral's Hartree–Fock orbitals and G0W0 levels, in PySCF (6 atoms): 29 s on 4 vCPUs (Intel Xeon)."]}